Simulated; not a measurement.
{"formula": "NH4Co(HCO2)Cl2", "space_group": "C2/c", "property": "Bader charges", "method": {"name": "r²SCAN+U+rVV10 (U = 2.3 eV on Co), with Bader's analysis of the density", "program": "our DFT code", "known_error": "In our tests on over 100 crystals, our DFT code's and VASP's mean charges of an element differed by 0.01 e in the median, and by about 0.3 e at most, in perchlorates, where our DFT code's match a calculation with all the electrons."}, "notes": ["Sites are numbered by element in the order of the structure's list, and are given only where an element's atoms differ by 0.05 e or more.", "A Bader charge is not an oxidation state: in a salt it's usually smaller, and in an alloy it also counts how the atoms share the space.", "Our own script averages the atoms' charges, and gives any maximum of the density on a bond between two like atoms of a non-metal or metalloid to those atoms.", "The remaining notes are on the crystal's structure and ground state.", "In our tests on oxides, the gap in r²SCAN with a U missed measured ones by 0.5 eV on average, and was about as often too wide as too narrow.", "r²SCAN+U+rVV10 can choose the wrong magnetic order, or give one to a crystal that really has none."], "structure": {"cell": {"a": 7.564, "b": 11.293, "c": 6.82, "beta": 108.15}, "sites": [["N", "4e", 0, 0.3223, 0.25], ["H", "4e", 0, 0.6767, 0.25], ["H", "8f", 0.0191, 0.2698, 0.3797], ["H", "8f", 0.1127, 0.3763, 0.2677], ["Co", "4a", 0, 0, 0], ["C", "4e", 0, 0.7739, 0.25], ["O", "8f", 0.0137, 0.1762, 0.5901], ["Cl", "8f", 0.2347, 0.0443, 0.3315]], "relaxed_in": "r²SCAN+U+rVV10 (U = 2.3 eV on Co)", "starting_structure": "a calculated one from the Materials Project"}, "values": {"mean_charges_e": {"N": -1.18, "H": 0.42, "Co": 1.35, "C": 1.69, "O": -1.28, "Cl": -0.71}, "charges_of_unlike_sites_e": {"H1": 0.11, "H2": 0.52, "H3": 0.48}, "mean_basin_volumes_Å3": {"N": 15.9, "H": 3.3, "Co": 9.9, "C": 6.7, "O": 15.4, "Cl": 29.0}}, "ground_state": {"method": "r²SCAN+U+rVV10", "program": "our DFT code", "energy_above_hull_meV_per_atom": 51, "magnetic_order": "antiferromagnetic"}, "run_times": {"this_property": ["Our DFT code, r²SCAN+U+rVV10 single point with Bader charges (24 atoms, 150 k-points, spin-polarised): 61 s on 16 vCPUs (AMD EPYC)."]}}